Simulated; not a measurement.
{"formula": "VIBr3", "space_group": "Pmn2_1", "property": "band gap", "method": {"name": "HSE06, without phonons or spin–orbit coupling, but for the values that name the coupling", "program": "dft", "known_error": "In our tests on 44 magnetic insulators of 3d metals, HSE06 missed the measured gap, mostly an edge of absorption, by 0.7 eV on average, and was usually too wide."}, "notes": ["The least direct gap is taken within one spin.", "HSE06 can hold up moments and open a false gap in a compound that is really a metal, as many with one d electron or a mixed valence are.", "That is with the moments along c, and is only an estimate, since a magnet's band edges may be other states in the two methods.", "Coordinates of k are in the reciprocal axes of the conventional cell.", "The remaining notes are on the crystal's structure and ground state.", "r²SCAN+U+rVV10 can choose the wrong magnetic order, or give one to a crystal that really has none.", "A U can give moments to a compound with one d electron that really has none, as it does the metal SrVO₃, and VO₂, whose ions really pair."], "structure": {"cell": {"a": 7.955, "b": 6.88, "c": 6.497}, "sites": [["V", "2a", 0, 0.1851, 0], ["I", "2a", 0, 0.8399, 0.1177], ["Br", "2a", 0, 0.2013, 0.6472], ["Br", "4b", 0.2409, 0.3287, 0.1198]], "relaxed_in": "r²SCAN+U+rVV10 (U = 1 eV on V)", "starting_structure": "a calculated one from the Alexandria database"}, "values": {"band_gap_eV": 1.6, "gap_type": "indirect", "valence_top_at": "zone-boundary point k = (0, 0.5, 0)", "conduction_bottom_at": "zone-boundary point k = (0.5, 0.5, 0.5)", "least_direct_gap_eV": 1.65, "least_direct_gap_at": "zone-boundary point k = (0, 0.5, 0)", "band_gap_with_spin_orbit_eV": 1.56, "sizes_of_the_largest_moments_within_atomic_spheres_μB": {"V": 1.01}}, "ground_state": {"method": "r²SCAN+U+rVV10", "program": "dft", "energy_above_hull_meV_per_atom": 183, "band_gap_eV": 0.47, "band_gap_with_spin_orbit_eV": 0.43, "magnetic_order": "ferromagnetic"}, "notes_on_the_results": {"notes": ["Both edges belong to the majority spin.", "The gap with spin–orbit coupling is HSE06's, less the 0.04 eV that the coupling takes from the gap in r²SCAN+U+rVV10 on this structure.", "The coupling changes the ground state's gap by at most a third, and on average narrows its direct gaps by under a third of the least one, so the bands are taken not to be inverted by it."]}, "run_times": {"this_property": ["HSE06 single point with band energies (10 atoms, 24 k-points, bands at 4 k-points, spin-polarised): 38 s on 16 vCPUs (Intel Xeon)."]}}